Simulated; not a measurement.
{"formula": "ZnTa2O6", "space_group": "P4_2/mnm", "property": "relaxed structure and formation energy", "method": {"name": "r²SCAN", "program": "dft", "known_error": "On oxides and halides in our tests, it missed measured formation enthalpies by 0.07 eV per atom and volumes by 1% on average. Its competing phases and elements may have used one too. Put on one zero, their energies agreed within 0.13 meV per atom in nine of ten, but about one magnetic run in fifty ended in another state."}, "notes": ["A learned potential took the relaxation's first steps, and DFT finished it. No distortion of lower symmetry was looked for, except any that an order of spins or orbitals brings, so the crystal may be unstable against one.", "The values with spin–orbit coupling rest on a further run, with no atom moved. All the others leave it out.", "The hull is built from a list of measured and predicted phases of these elements, in the same method. Most of those were relaxed by a learned potential and then loosely by DFT, which in a few left the potential's cell as it was.", "In our tests the cohesive energies of 22 transition metals missed by 0.4 eV per atom on average, and a compound carries its elements' errors in proportion.", "A label such as O1 counts that element's sites, in the structure's order.", "The formation energy is relative to hcp Zn, bcc Ta and O₂ molecules.", "In a wide-gap oxide of Ti, V, Nb, Ta, Mo or W, the gap in r²SCAN is typically 0 to 15% below the measured edge of absorption, by our tests."], "structure": {"cell": {"a": 4.739, "c": 9.188}, "sites": [["Zn", "2a", 0, 0, 0], ["Ta", "4e", 0, 0, 0.332], ["O", "4f", 0.3109, 0.3109, 0], ["O", "8j", 0.2957, 0.2957, 0.323]], "relaxed_in": "r²SCAN", "before_relaxation": {"source": "a calculated one from the Materials Cloud three-dimensional crystals database, as copied in the data set Massive Atomic Diversity", "space_group": "P4_2/mnm", "cell": {"a": 4.741, "c": 9.156}, "sites": [["Zn", "2a", 0, 0, 0], ["Ta", "4e", 0, 0, 0.332], ["O", "4f", 0.3104, 0.3104, 0], ["O", "8j", 0.2954, 0.2954, 0.3232]]}}, "values": {"formation_energy_eV_per_atom": -2.786, "energy_above_hull_meV_per_atom": 7, "cohesive_energy_eV_per_atom": 6.61, "band_gap_eV": 3.45, "gap_is_direct": true, "least_direct_gap_eV": 3.45, "density_g_per_cm3": 8.42, "volume_Å3_per_atom": 11.47, "magnetic_order": "none", "formation_energy_with_spin_orbit_eV_per_atom": -2.783, "band_gap_with_spin_orbit_eV": 3.43, "least_direct_gap_with_spin_orbit_eV": 3.43, "dimensions_of_bonding": 3, "is_polar": false, "nearest_neighbours_Å": {"Ta–O": 1.98, "Zn–O": 2.08}, "neighbours": {"Zn": "6 O (2 at 2.08 and 4 at 2.13 Å) [ZnO₆ octahedron, angles 80 to 100°]", "Ta": "6 O (4 at 1.98 and 2 at 2.00 Å) [TaO₆ octahedron, angles 79 to 97°]", "O1": "2 Ta at 2.00 Å and 1 Zn at 2.08 Å", "O2": "2 Ta at 1.98 Å and 1 Zn at 2.13 Å"}, "shortest_distances_of_other_pairs_Å": {"Zn–Ta": 3.05, "Ta–Ta": 3.09}, "lowest_mixture_of_other_formulas": [{"formula": "Ta2O5", "space_group": "C2/c", "share_of_atoms": 0.518, "formation_energy_eV_per_atom": -3.09, "structure_is_by_analogy": true}, {"formula": "Zn3Ta2O8", "space_group": "C2/c", "share_of_atoms": 0.481, "formation_energy_eV_per_atom": -2.438, "structure_is_from": "the Materials Project"}], "energy_above_that_mixture_meV_per_atom": -10}, "measured": ["Measured on ZnTa2O6 (Pbcn): band gap 4.36 eV.", "Measured on Ta2ZnO6 (Pbcn): volume 11.32 Å³/atom (diffraction)."], "notes_on_the_results": {"notes": ["Through its 6 O, Zn shares edges with 2 Ta, and corners with 8 Ta. Through its 6 O, Ta shares edges with 1 Zn and 1 Ta, and corners with 4 Zn and 4 Ta (Ta–O–Ta 136°).", "The crystal lies 7 meV per atom above another structure of this formula, a measured one (COD 2002311) in space group Pbcn. That structure has a formation energy of −2.794 eV per atom and 11.3 Å³ per atom, and is listed with 36 atoms in its primitive cell. On its own mesh of k-points, that structure's gap is 3.6 eV in r²SCAN.", "The relaxed crystal is itself among the listed phases, one built by analogy with a form of MgTa₂O₆.", "No moments survive from a start with parallel spins.", "The band gap is direct, at Γ."]}, "run_times": {"relaxation_and_ground_state": ["r²SCAN single point, 3 runs (18 atoms): from 8 s (36 k-points) to 15 s (192 k-points) on 4 vCPUs (Intel Xeon), summing to 37 s.", "r²SCAN relaxation (18 atoms, 75 k-points, 5 steps): 15 s on 4 vCPUs (Intel Xeon).", "r²SCAN single point with band energies (18 atoms, 75 k-points, bands at 58 k-points): 10 s on 16 vCPUs (Intel Xeon).", "r²SCAN single point with band energies (18 atoms, 75 k-points, bands at 3 k-points): 8 s on 4 vCPUs (Intel Xeon).", "r²SCAN+SOC single point with band energies (18 atoms, 36 k-points, bands at 11 k-points): 6 s on 16 vCPUs (AMD EPYC).", "Together these used 8.3 vCPU-minutes."]}}